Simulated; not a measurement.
{"formula": "Zn4B6O12Te", "space_group": "I-43m", "property": "surface energy and band edges", "of": {"face": "(1 0 0)", "termination": "half a plane of B, with 2 Zn at 0.49 Å beneath it as cut"}, "method": {"name": "r²SCAN on a slab, with HSE06 for the band edges that are marked so", "program": "dft", "known_error": "In our tests on ten faces, ionisation energies were on average 0.4 eV off in HSE06 and 0.8 in r²SCAN, and up to 1.1 and 1.7 too low (MgO), and seven faces' affinities 0.3 and 0.4 eV off on average, and up to 0.9 and 1.2; the surface energy is untested."}, "notes": ["The cut parts groups that share a corner in the crystal, and leaves the bridging O on only one of them. Such a face may bond again in a way that wasn't found, and lie much lower.", "The band edges are the crystal's own, and leave out the face's states in the gap.", "The cut leaves half of one plane on each side, and a face that ends in a whole plane can have very different values.", "The slab is bare and stoichiometric. A learned potential (PET-OMat) chose its cut and starting positions, from which r²SCAN relaxed it, with its middle held. A reconstruction may have been missed.", "The remaining notes are on the crystal's structure and ground state.", "The gap in r²SCAN is typically 20 to 30% too narrow, by our tests.", "With spin–orbit coupling a gap in r²SCAN is usually too narrow, so it needn't be nearer the real one than the gap without."], "caution": "Some of these results are doubtful; see the notes after them.", "values": {"surface_energy_J_per_m2": 1.44, "ionisation_energy_eV": 7.78, "electron_affinity_eV": 2.67, "ionisation_energy_hse06_eV": 8.37, "electron_affinity_hse06_eV": 2.33, "gap_at_face_eV": 3.86, "filled_surface_states_above_valence_top_eV": 1.05, "empty_surface_states_below_conduction_bottom_eV": 0.21, "tensile_surface_stress_averaged_over_directions_N_per_m": -1.6, "outer_atoms_move_out_from_slab_middle_A": {"B": 0.48}}, "structure": {"cell": {"a": 7.751}, "sites": [["Zn", "8c", 0.1872, 0.1872, 0.1872], ["B", "12d", 0.25, 0.5, 0], ["O", "24g", 0.145, 0.145, 0.4334], ["Te", "2a", 0, 0, 0]], "relaxed_in": "r²SCAN", "starting_structure": "a guess, made by putting other elements into another crystal's structure, and relaxing or resizing it with learned potentials", "slab": {"atoms": 115, "thickness_A": 19.4, "surface_cell": {"a": 7.75, "b": 7.75, "gamma": 90.0}}}, "ground_state": {"method": "r²SCAN", "program": "dft", "energy_above_hull_meV_per_atom": 1, "magnetic_order": "none"}, "notes_on_the_results": {"notes": ["Relaxing moves O atoms by up to 1.4 Å, so the values are of a face that has rearranged, and may no longer end as it was cut.", "The face's states suggest that broken B–O bonds are left dangling, and a face that rebonds can have a far lower energy and other band edges.", "The cut breaks 6.7 B–O (1.48 Å) and 6.7 Zn–O (1.96 Å) bonds per nm², besides 6.7 Zn–O (2.69 Å) contacts, for the two new faces together.", "The values leave out spin–orbit coupling, which takes the crystal's gap from 5.12 to 5.00 eV, and can move both band edges.", "Another cut of this face, which the learned potential puts about as low or lower, wasn't calculated to the end or failed a check."]}, "run_times": {"this_property": ["The learned potential PET-OMat, first guess at the structure, which DFT may not use (23 atoms): 14 s on 4 vCPUs (Intel Xeon).", "The learned potential PET-OMat, screening and relaxations of candidate slabs, 5 runs: from 2.2 min (at most 128 atoms, 1 face) to 8.4 min (at most 200 atoms, 2 faces) on 16 vCPUs (AMD EPYC), summing to 25 min.", "r²SCAN single point, 18 runs: from 14 s (69 atoms, 9 k-points, cell with vacuum) to 8.7 min (184 atoms, 36 k-points, cell with vacuum) on 16 vCPUs, summing to 45 min.", "r²SCAN single point, 8 runs: from 11 s (23 atoms, 45 k-points) to 45 s (46 atoms, 9 k-points, cell with vacuum) on 4 vCPUs (AMD EPYC), summing to 3.3 min.", "r²SCAN relaxation in a fixed cell, 4 runs (9 k-points, cell with vacuum): from 19 s (46 atoms, 8 steps) to 45 s (115 atoms, 7 steps) on 16 vCPUs (AMD EPYC), summing to 2.2 min.", "r²SCAN single point with band energies, 2 runs (9 k-points, cell with vacuum): 64 s (69 atoms, bands at 20 k-points) and 65 s (115 atoms, bands at 16 k-points) on 16 vCPUs.", "r²SCAN single point with band energies (23 atoms, 3×3×3 k-mesh, bands at 1 k-point): 6 s on 4 vCPUs (AMD EPYC).", "HSE06 single point with band energies (23 atoms, 3×3×3 k-mesh, bands at 2 k-points): 30 s on 16 vCPUs (Intel Xeon).", "HSE06 single point, 2 runs (4 k-points, cell with vacuum): 31 s (46 atoms) and 54 s (69 atoms) on 16 vCPUs (AMD EPYC).", "Together these used 21 vCPU-hours.", "These runs were for 7 cuts of its faces together."]}}